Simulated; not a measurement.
{"formula": "Y2ScIr2", "space_group": "C2/m", "property": "electric field gradients and quadrupole couplings", "method": {"name": "r²SCAN", "program": "dft", "known_error": "These runs use's own PAW data, which differ from the ground state's."}, "notes": ["The gradients are for atoms at rest. Vzz is the tensor's principal value of largest size. A coupling is the size of eQVzz/h, for the isotope's tabulated quadrupole moment Q (Stone, IAEA, INDC(NDS)-0833, 2021). A site's number counts its element's sites in the structure's order.", "Spin–orbit coupling is left out, which can move the gradients at and beside Ir. In our tests it moved some heavy elements' by next to nothing, and Bi's in Bi₂Se₃ by over half."], "caution": "Some of these results are doubtful; see the notes after them.", "structure": {"cell": {"a": 11.438, "b": 4.196, "c": 10.36, "beta": 118.41}, "sites": [["Y", "4i", 0.0242, 0, 0.1919], ["Y", "4i", 0.1816, 0, 0.5962], ["Sc", "4i", 0.2901, 0, 0.1277], ["Ir", "4i", 0.3641, 0, 0.9174], ["Ir", "4i", 0.4705, 0, 0.6075]], "relaxed_in": "r²SCAN", "starting_structure": "a calculated one from the Alexandria database"}, "values": {"sites": {"Y1": {"Vzz_1e21_V_per_m2": 6.58, "asymmetry": 0.48}, "Y2": {"Vzz_1e21_V_per_m2": -4.31, "asymmetry": 0.0}, "Sc": {"Vzz_1e21_V_per_m2": 0.47, "asymmetry": 0.39, "isotope": "45Sc", "quadrupole_coupling_size_MHz": 2.48, "highest_NQR_line_MHz": 0.522}, "Ir1": {"Vzz_1e21_V_per_m2": -29.1, "asymmetry": 0.08, "Vzz_axis": "towards a neighbouring Ir", "isotope": "191Ir", "quadrupole_coupling_size_MHz": 575, "highest_NQR_line_MHz": 288}, "Ir2": {"Vzz_1e21_V_per_m2": 18.8, "asymmetry": 0.96, "Vzz_axis": "along b", "isotope": "191Ir", "quadrupole_coupling_size_MHz": 371, "highest_NQR_line_MHz": 212}}}, "ground_state": {"method": "r²SCAN", "program": "dft", "energy_above_hull_meV_per_atom": 57, "magnetic_order": "none"}, "notes_on_the_results": {"notes": ["By Löwdin's projections in the DFT code, Ir1's d orbitals hold 8.18 electrons, and dxy + dx²−y² − (dxz + dyz)/2 − dz² is +0.06, with z along the axis of Vzz; Ir2's d orbitals hold 8.20 electrons, and dxy + dx²−y² − (dxz + dyz)/2 − dz² is −0.08, with z along the axis of Vzz. These counts move charge from anions to cations, so they compare only between sites with like neighbours, and to about 0.03 electron. A positive imbalance makes Vzz more positive, but uneven p orbitals, which aren't counted, often outweigh it.", "The gradient at Ir1 and Ir2 is less sure than the known error says.", "At Y1, Y2 and Sc, a coarser mesh of k-points may change the gradient by up to a quarter, or by 0.04 × 10²¹ V/m² where it is small.", "Where the asymmetry is near 1, Vzz's sign and axis say little."]}, "run_times": {"this_property": ["r²SCAN single point with electric field gradients (10 atoms, 1,920 k-points): 2.5 min on 16 vCPUs (Intel Xeon).", "r²SCAN single point with electric field gradients on a coarser k-mesh as a check (10 atoms, 900 k-points): 3.2 min on 4 vCPUs (Intel Xeon).", "r²SCAN single point (10 atoms, 480 k-points): 21 s on 16 vCPUs (AMD EPYC).", "Together these used 59 vCPU-minutes."]}}